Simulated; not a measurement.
{"formula": "BaSrAu2", "space_group": "P4/mmm", "property": "plasma frequency and Fermi velocity", "method": {"name": "r²SCAN", "program": "The DFT code and BoltzTraP2 26.3.1", "known_error": "In our tests on 28 metals, its plasma frequencies missed the measured ones by 13% in the median and were mostly too high, most of all in the magnets Fe and FeSn, at 1.7 and 2.6 times the measured."}, "notes": ["BoltzTraP2 interpolated the bands from 1092 irreducible k-points. The sums over the Fermi surface are at 300 K, without spin–orbit coupling. The plasma frequency is Drude's, unscreened. All electrons are taken to have one mean free path λ, which isn't calculated. Correlations that make electrons heavier are left out."], "values": {"plasma_frequency_eV": 4.78, "rms_fermi_velocity_1e5_m_per_s": 6.19, "resistivity_times_mean_free_path_1e-16_ohm_m2": 14.1, "lowest_plasma_frequency_eV": 4.71, "highest_plasma_frequency_eV": 4.92, "resistivity_times_mean_free_path_along_best_axis_1e-16_ohm_m2": 13.9, "resistivity_times_mean_free_path_along_worst_axis_1e-16_ohm_m2": 14.6}, "structure": {"cell": {"a": 3.907, "c": 7.754}, "sites": [["Ba", "1a", 0, 0, 0], ["Sr", "1b", 0, 0, 0.5], ["Au", "2h", 0.5, 0.5, 0.2683]], "relaxed_in": "r²SCAN", "starting_structure": "a calculated one from the Alexandria database"}, "ground_state": {"method": "r²SCAN", "program": "dft", "energy_above_hull_meV_per_atom": 44, "magnetic_order": "none"}, "notes_on_the_results": {"notes": ["The plasma frequency is 4.71 eV in the ab plane and 4.92 along c, with a root mean square of 4.78. On their own k-mesh, these sums have 0.68 states per eV and atom at the Fermi level.", "The resistivity times λ is 13.9 × 10⁻¹⁶ Ω m² in the ab plane and 14.6 along c, with a harmonic mean of 14.1.", "The remaining notes are on the crystal's structure and ground state.", "Another structure of this formula, one from Alexandria in space group Amm2, lies 31 meV per atom below the crystal."]}, "run_times": {"this_property": ["r²SCAN single point with band energies, 6 runs (4 atoms, 384 k-points): from 13 s (bands at 405 k-points) to 30 s (bands at 320 k-points) on 4 vCPUs, summing to 2.1 min.", "r²SCAN single point with band energies (4 atoms, 384 k-points, bands at 1,092 k-points): 10 s on 16 vCPUs (Intel Xeon).", "BoltzTraP2, band interpolation and Boltzmann transport, 4 runs (4 atoms, 4 bands): from 12 s (72 irreducible k-points) to 18 s (1,092 irreducible k-points) on 4 vCPUs (AMD EPYC), summing to 59 s.", "Together these used 15 vCPU-minutes."]}}